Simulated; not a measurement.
{"formula": "RbYHgTe3", "space_group": "Cmcm", "property": "orbital make-up of the electronic states", "method": {"name": "r²SCAN+rVV10, with Löwdin's projections of the states", "program": "our DFT code", "known_error": "In our tests on 61 crystals, our DFT code and VASP agreed within 0.05 eV on a centre and 1 point on a share nine times in ten, but another choice of orbitals often changes a share by 10 to 60% of itself, and typically moves a centre by 0.1 eV, or by 0.3 for an early metal's d and 0.7 for a metal's p."}, "notes": ["Our DFT code projects the states on free atoms' orbitals, made orthogonal by Löwdin's method, and our own script averages over energy, so counts and shares are approximate.", "A shell's centre is the mean energy of the middle 80% of its filled states, over all its element's atoms, and its marks are the means around their 10% and 90% points. Its count includes its share of the bonds, so a formally empty shell has one too.", "Energies are from the valence-band top, and states are counted down to −17 eV. A shell may have gaps between its marks, so its centre is a mean and needn't be a level. Weight in a distant band can pull a mark far out, and the centre too.", "The shares of the highest filled and the lowest empty state are means over any states that are degenerate with them. Those within 0.3 eV can differ, since a flatter band nearby can outweigh that state.", "The d shell of Y is wide enough to take in part of the neighbours' states, so its weight in the filled states can be too high.", "These states are calculated without spin–orbit coupling, which would split Hg 5d, Rb 4p and Te 5p.", "The remaining notes are on the crystal's structure and ground state.", "The gap in r²SCAN+rVV10 is typically 20 to 30% too narrow, by our tests.", "With spin–orbit coupling a gap in r²SCAN+rVV10 is usually too narrow, so it needn't be nearer the real one than the gap without."], "caution": "Some of these results are doubtful; see the notes after them.", "structure": {"cell": {"a": 4.467, "b": 15.969, "c": 11.723}, "sites": [["Rb", "4c", 0, 0.2461, 0.25], ["Y", "4a", 0, 0, 0], ["Hg", "4c", 0, 0.5431, 0.25], ["Te", "4c", 0, 0.9286, 0.25], ["Te", "8f", 0, 0.3685, 0.5452]], "relaxed_in": "r²SCAN+rVV10", "starting_structure": "a calculated one from the Alexandria database"}, "values": {"filled_shells": {"Rb 4p": {"electrons_per_atom": 6.0, "centre_eV": -11.37, "lower_mark_eV": -11.6, "upper_mark_eV": -10.9}, "Y 4d": {"electrons_per_atom": 1.9, "centre_eV": null, "lower_mark_eV": null, "upper_mark_eV": -1.2}, "Hg 5d": {"electrons_per_atom": 9.9, "centre_eV": -7.17, "lower_mark_eV": -7.4, "upper_mark_eV": -6.7}, "Te 5s": {"electrons_per_atom": 1.8, "centre_eV": -10.73, "lower_mark_eV": -11.5, "upper_mark_eV": -8.0}, "Te 5p": {"electrons_per_atom": 4.8, "centre_eV": -1.96, "lower_mark_eV": -4.1, "upper_mark_eV": -0.8}}, "shares_within_0.3_eV_of_the_valence_band_top_percent": {"Te 5p": 93, "Hg 5d": 3, "Y 4d": 2, "the rest": 2}, "shares_within_0.3_eV_of_the_conduction_band_bottom_percent": {"Te 5p": 31, "Y 4d": 11, "Te 5s": 5, "the rest": 53}, "shares_of_the_highest_filled_state_percent": {"Te 5p": 96, "Hg 5d": 3, "the rest": 1}, "shares_of_the_lowest_empty_state_percent": {"Te 5p": 27, "Y 4d": 14, "Te 5s": 8, "the rest": 51}}, "ground_state": {"method": "r²SCAN+rVV10", "program": "our DFT code", "energy_above_hull_meV_per_atom": 0, "magnetic_order": "none"}, "notes_on_the_results": {"notes": ["Part of Y 4d lies far down, among the s bands, which pull its lower mark down to −9.2 eV, and can pull its centre too, which comes out at −2.75 eV, so neither is given as a value.", "The highest energy at which Rb 4p holds most of the states is −11.15 eV, with no empty range between that and the next filled states.", "The rest of the states lies in shells that aren't named, such as most elements' outer s, or in no orbital, as between the atoms. At the conduction-band bottom it is so large that the named shells are a poor description. Most metals' empty p shells aren't projected on, so their neighbours' counts and shares take in part of that weight."]}, "run_times": {"this_property": ["Our DFT code, r²SCAN+rVV10 single point with density of states (12 atoms, 108 k-points, 845-point k-mesh for the density of states): 48 s on 16 vCPUs (AMD EPYC)."]}}